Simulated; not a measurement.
{"formula": "Ca5Bi3F", "space_group": "I4/mcm", "property": "point defect", "of": {"defect": "Sn on Bi's site", "site": ["Bi", "4a", 0, 0, 0.25]}, "method": {"name": "r²SCAN+rVV10 supercell at one k-point, searched from several starting structures in PBEsol, corrected for its size, and set against HSE06's band edges", "program": "VASP 6.6.1, with our DFT code for the band edges and the permittivity, and pydefect 0.10.1 for the correction", "known_error": "Twenty-four acceptors' levels were 0.26 eV from measured ones on average, and mostly too deep; formation energies were 0.5 eV off for Schottky and Frenkel pairs, nearly all in halides, and a like calculation of neutral oxygen vacancies was 0.8 eV off."}, "notes": ["Only the nearest neighbours are listed, so longer bonds may be left out.", "The remaining notes are on the crystal's structure and ground state.", "Without spin–orbit coupling, the gap in r²SCAN+rVV10 of a compound of Pb, Bi or Po can be far wider than the real one, as it is in PbTe and Bi₂Te₃.", "With spin–orbit coupling a gap in r²SCAN+rVV10 is usually too narrow, so it needn't be nearer the real one than the gap without."], "caution": "Some of these results are doubtful; see the notes after them.", "structure": {"cell": {"a": 8.601, "c": 13.937}, "sites": [["Ca", "4c", 0, 0, 0], ["Ca", "16l", 0.1466, 0.6466, 0.1421], ["Bi", "4a", 0, 0, 0.25], ["Bi", "8h", 0.3429, 0.8429, 0], ["F", "4b", 0, 0.5, 0.25]], "relaxed_in": "r²SCAN+rVV10", "starting_structure": "a guess, made by putting other elements into another crystal's structure, and relaxing or resizing it with learned potentials"}, "values": {"host_band_gap_eV": 0.42, "stable_charges": [0, -1], "transition_levels": [{"charges": "0/-1", "above_valence_band_eV": 0.01, "below_conduction_band_eV": 0.42, "kind": "shallow acceptor"}], "formation_energy_with_fermi_level_at_valence_band_top_eV": {"0": 0.28, "-1": 0.29}, "formation_energy_with_fermi_level_in_mid_gap_eV": 0.07, "growth_for_these_energies": {"favours_the_defect": "most", "chemical_potentials_from_elements_at_0_K_eV": {"Sn": -0.69, "Bi": -1.41}, "in_equilibrium_with": ["solid Ca₅Sn₃F (structure by analogy)"]}}, "ground_state": {"method": "r²SCAN+rVV10", "program": "our DFT code", "energy_above_hull_meV_per_atom": 0, "magnetic_order": "none"}, "notes_on_the_results": {"notes": ["Charges from +1 to −1 were calculated, in a supercell of 72 atoms whose images lie 12.2 Å apart. There, at one mean-value k-point, away from Γ, VASP relaxed nine defect structures with PBEsol, and then, with r²SCAN+rVV10, the best at each charge that the defect held. A relaxation stops, often at its first step in the second functional, once it is predicted to gain under 4 meV more in the first or 8 meV in the second, and that gain is counted. One that runs out of steps may have up to 50 meV left. The size correction (after Kumagai and Oba) uses a static permittivity of 18 to 25 by axis, from our DFT code's perturbation theory with r²SCAN. That functional gives this crystal a direct gap of only 0.48 eV, so the permittivity is a rough one, from a coarse k-mesh that avoids the points of high symmetry. Of two sites it is on the one that is lowest at a charge of −1, by 0.17 eV in PBEsol. Its other charges were started only there, and on another site its levels may differ.", "Aligned by the mean electrostatic potential, HSE06's valence-band top lies 0.10 eV below r²SCAN+rVV10's, and its conduction-band bottom 0.09 eV below r²SCAN+rVV10's, whose gap is 0.41 eV with the supercell's settings. Spin–orbit coupling is left out, and may narrow that gap by up to about 1 eV. Unless it is said below, a deep level stays put while those edges move, so its depth changes by that edge's shift.", "The level (0/−1) is shallow: no deeper state of its hole was found by a search that began in PBEsol, and a hydrogen-like model with a calculated band mass of 0.29 free-electron masses binds it by under 0.01 eV.", "At a charge of −1, it has 10 Ca at 3.45 to 3.55 Å, where Bi had 10 Ca at 3.48 to 3.62 Å.", "F₂ is taken as no richer than at 1000 K and 1 bar, and all else is at 0 K. With the Fermi level less than 0.14 eV below the conduction-band bottom its energy is below zero, so it would form until it had pushed the Fermi level back."]}, "run_times": {"this_property": ["Our DFT code, r²SCAN single point, 2 runs (18 atoms): 12 s (16 k-points) and 19 s (75 k-points) on 4 vCPUs (AMD EPYC).", "Our DFT code, r²SCAN single point with band energies (18 atoms, 75 k-points, bands at 49 k-points): 19 s on 16 vCPUs (AMD EPYC).", "Our DFT code, r²SCAN single point with band energies (18 atoms, 75 k-points, bands at 3 k-points): 18 s on 4 vCPUs (AMD EPYC).", "Our DFT code, HSE06 single point with band energies (18 atoms, 32 k-points, bands at 1 k-point): 2.6 min on 16 vCPUs (AMD EPYC).", "Our DFT code, r²SCAN single point with band energies (18 atoms, 75 k-points, bands at 4 k-points): 16 s on 4 vCPUs (AMD EPYC).", "Our DFT code, r²SCAN DFPT permittivity and Born charges with their ground state (18 atoms, 16 k-points): 2.9 min on 16 vCPUs (AMD EPYC).", "Our DFT code, r²SCAN DFPT Γ-point phonons with their ground state (18 atoms, 16 k-points): 18 min on 16 vCPUs (AMD EPYC).", "pydefect, finite-size charge corrections, 9 runs: 2 to 3 s each on 4 vCPUs, summing to 20 s.", "Its runs, timed or not, include those on the perfect crystal, and any on an element, but not those behind its hull of competing phases."]}}